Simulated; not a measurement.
{"formula": "Ba2SrMg", "space_group": "P4mm", "property": "magnetic ground state among collinear orders", "method": {"name": "r²SCAN", "program": "dft", "known_error": "On metals with no moment on V to Ni or in an f shell in our tests, it told rightly whether a magnet has a net moment or is an antiferromagnet in 4 of 7, gave moments to 7 of 18 that have no magnetic order, and made weak magnets' moments several times too large. Its competing phases and elements may have used any of our builds. Put on one zero, their energies agreed within 0.13 meV per atom in nine of ten, but about one magnetic run in fifty ended in another state."}, "notes": ["The moments are spins alone, and a site's is that within a sphere whose radius is about 0.4 of its atom's shortest bond.", "A label such as Ba2 counts that element's sites, in the structure's order.", "The polarisation is averaged over about 0.1 eV."], "caution": "Some of these results are doubtful; see the notes after them.", "values": {"magnetic_order": "ferromagnetic", "kind_of_order_is_decided_in_this_method": false, "net_moment_μB_per_formula_unit": 0.23, "magnetisation_T": 0.013, "site_moments_μB": {"Ba2": 0.06}, "spin_polarisation_at_fermi_level_percent": 33, "list_of_orders": [{"order": "parallel spins", "energy_meV_per_magnetic_atom": 0}, {"order": "no moments", "energy_meV_per_magnetic_atom": 70}]}, "structure": {"cell": {"a": 4.358, "c": 11.042}, "sites": [["Ba", "1a", 0, 0, 0], ["Ba", "1b", 0.5, 0.5, 0.3252], ["Sr", "1a", 0, 0, 0.6299], ["Mg", "1b", 0.5, 0.5, 0.8028]], "relaxed_in": "r²SCAN", "starting_structure": "a calculated one from the Alexandria database"}, "ground_state": {"method": "r²SCAN", "program": "dft", "energy_above_hull_meV_per_atom": 32}, "notes_on_the_results": {"notes": ["By their coarse meshes of k-points, the list's energies can be several meV off.", "Another structure of this formula, one from Alexandria in space group P4/mmm, lies 6 meV per atom below the crystal.", "The magnetic order is undecided, since a rougher run with opposed spins, which are slight within the atomic spheres, ended near or below parallel spins and wasn't followed up. The values are for the lowest of the other states. DFT often gives a metal weak moments that the real one lacks, so this one's may not be real.", "No state is clearly lower than this one, of those found from seven collinear starts. The list's distances and energies, per magnetic atom, are from rougher runs with fewer k-points, on the structure relaxed from parallel spins. With the two compared states relaxed and with the full k-points, the best other state lies 70 meV per magnetic atom higher. Most of the moment lies outside the spheres of the atoms that count as magnetic, so these energies aren't couplings between those atoms' spins. One rougher run, whose opposed spins are slight within the atomic spheres, ended 0.9 meV per magnetic atom below parallel spins, and isn't counted among the other states. So parallel spins may lead by less or not at all. The atoms that count as magnetic here are half of the Ba."]}}